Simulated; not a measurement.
{"formula": "SrCaIrZn", "space_group": "R3m", "property": "one free layer's structure and bands, and the energy to peel it off the crystal", "method": {"name": "r²SCAN+rVV10", "program": "dft", "known_error": "In our tests its exfoliation energies lay within the wide scatter of measurements for three crystals and 35% under the one measurement for a fourth, and of gapless layers only graphene has been compared, whose work function it put 0.3 eV too low."}, "notes": ["The layer is polar, so its work functions are for its lower face and then its upper one, by the heights in its structure.", "The layer's values leave out spin–orbit coupling.", "The layer was relaxed with about 14 Å of vacuum between its images, keeping its symmetry, and wasn't tested for distortions or unstable vibrations. Its cell is converged to about 0.3% by its stress, with any steps made between relaxations in fixed cells.", "The space group and the ground state are the bulk crystal's, as are the sizes of the errors in the later notes, though their warnings about the method hold for the layer too."], "caution": "Some of these results are doubtful; see the notes after them.", "structure": {"free_layer": {"layer_group_in_its_standard_setting": "p3m1", "cell": {"a": 4.317, "b": 4.317, "gamma": 120.0}, "columns": ["element", "x", "y", "height_Å"], "atoms": [["Sr", 0.0, 0.0, -1.833], ["Ca", 0.0, 0.0, 1.833], ["Ir", 0.6667, 0.3333, 0.12], ["Zn", 0.3333, 0.6667, 0.145]], "relaxed_in": "r²SCAN+rVV10"}, "bulk_crystal": {"cell": {"a": 4.29, "c": 22.424}, "sites": [["Sr", "3a", 0, 0, 0], ["Ca", "3a", 0, 0, 0.1683], ["Ir", "3a", 0, 0, 0.7564], ["Zn", "3a", 0, 0, 0.4236]], "relaxed_in": "r²SCAN+rVV10", "starting_structure": "a calculated one from the Alexandria database"}}, "values": {"exfoliation_energy_meV_per_Å2": 38.3, "exfoliation_energy_meV_per_atom": 153, "layer_band_gap_eV": 0.0, "layer_states_at_fermi_level_per_eV_per_atom": 0.86, "layer_work_function_eV": [3.03, 2.87], "layer_step_in_vacuum_level_eV": 0.17, "layer_magnetic_order": "none", "layer_thickness_between_outermost_nuclei_Å": 3.67, "layer_strain_when_freed_percent": 0.6, "layer_spacing_in_the_crystal_Å": 7.47, "shortest_contact_between_layers_Å": 4.45}, "ground_state": {"method": "r²SCAN+rVV10", "program": "dft", "energy_above_hull_meV_per_atom": 56, "magnetic_order": "none"}, "notes_on_the_results": {"notes": ["Those differ slightly, which adds to the error of any difference between the runs, and can by itself fail a check.", "The shortest contact between the crystal's layers is Sr–Ca, which may be partly a chemical bond, unlike those in the van der Waals crystals of our tests."]}, "run_times": {"this_property": ["r²SCAN+rVV10 single point, 3 runs (4 atoms, 1,521 k-points): 45 to 50 s each on 4 vCPUs (AMD EPYC), summing to 2.4 min.", "r²SCAN+rVV10 single point (4 atoms, 1,521 k-points): 24 s on 16 vCPUs (AMD EPYC).", "r²SCAN+rVV10 single point, 4 runs (4 atoms, 169 k-points, cell with vacuum): from 25 s to 78 s (spin-polarised) on 4 vCPUs (AMD EPYC), summing to 3.1 min.", "r²SCAN+rVV10 relaxation in a fixed cell (4 atoms, 169 k-points, spin-polarised, cell with vacuum, 4 steps): 81 s on 16 vCPUs (AMD EPYC).", "r²SCAN+rVV10 relaxation in a fixed cell, 2 runs (4 atoms, 169 k-points, cell with vacuum): 60 s (3 steps) and 1.9 min (4 steps) on 4 vCPUs.", "r²SCAN+rVV10 single point with band energies (4 atoms, 169 k-points, bands at 111 k-points, cell with vacuum): 46 s on 4 vCPUs (AMD EPYC).", "Together these used 64 vCPU-minutes."]}}